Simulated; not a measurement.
{"formula": "Y2AsP", "space_group": "P4/mmm", "property": "orbital make-up of the electronic states", "method": {"name": "r²SCAN, with Löwdin's projections of the states", "program": "our DFT code", "known_error": "In our tests on 61 crystals, our DFT code and VASP agreed within 0.05 eV on a centre and 1 point on a share nine times in ten, but another choice of orbitals often changes a share by 10 to 60% of itself, and typically moves a centre by 0.1 eV, or by 0.3 for an early metal's d and 0.7 for a metal's p."}, "notes": ["Our DFT code projects the states on free atoms' orbitals, made orthogonal by Löwdin's method, and our own script averages over energy, so counts and shares are approximate.", "A shell's centre is the mean energy of the middle 80% of its filled states, over all its element's atoms, and its marks are the means around their 10% and 90% points. Its count includes its share of the bonds, so a formally empty shell has one too.", "Energies are from the Fermi level, and states are counted down to −17 eV. A shell may have gaps between its marks, so its centre is a mean and needn't be a level. Weight in a distant band can pull a mark far out, and the centre too.", "Densities of states are of both spins, and are converged to about 5%, except beside narrow peaks and in dips. Those at the Fermi level are averaged over about 0.1 eV, so beside a steep edge they take in its tail.", "The rest of the states lies in shells that aren't named, such as most elements' outer s, or in no orbital, as between the atoms. Most metals' empty p shells aren't projected on, so their neighbours' counts and shares take in part of that weight.", "The d shell of Y is wide enough to take in part of the neighbours' states, so its weight in the filled states and at the Fermi level can be too high."], "values": {"filled_shells": {"Y 4d": {"electrons_per_atom": 1.9, "centre_eV": null, "lower_mark_eV": null, "upper_mark_eV": -1.3}, "As 4s": {"electrons_per_atom": 1.5, "centre_eV": -10.38, "lower_mark_eV": -10.8, "upper_mark_eV": -9.7}, "As 4p": {"electrons_per_atom": 4.0, "centre_eV": -2.27, "lower_mark_eV": -3.6, "upper_mark_eV": -1.2}, "P 3p": {"electrons_per_atom": 4.0, "centre_eV": -2.2, "lower_mark_eV": -3.5, "upper_mark_eV": -1.2}}, "states_at_the_fermi_level_per_eV_per_atom": 0.072, "mean_states_per_eV_per_atom_in_ranges_from_the_fermi_level": {"−1.5 to 0 eV": 0.35, "−0.3 to 0 eV": 0.06, "0 to 0.3 eV": 0.069, "0 to 1.5 eV": 0.16}, "shares_at_the_fermi_level_percent": {"Y 4d": 51, "As 4p": 24, "P 3p": 22, "the rest": 2}, "states_at_the_fermi_level_per_eV_per_atom_of_its_element": {"Y 4d": 0.074, "As 4s": 0.0, "As 4p": 0.07, "P 3p": 0.064}}, "structure": {"cell": {"a": 4.069, "c": 5.755}, "sites": [["Y", "1a", 0, 0, 0], ["Y", "1d", 0.5, 0.5, 0.5], ["As", "1b", 0, 0, 0.5], ["P", "1c", 0.5, 0.5, 0]], "relaxed_in": "r²SCAN", "starting_structure": "a calculated one from the Alexandria database"}, "ground_state": {"method": "r²SCAN", "program": "our DFT code", "energy_above_hull_meV_per_atom": 9, "magnetic_order": "none"}, "notes_on_the_results": {"notes": ["Part of Y 4d lies far down, among the s bands, which pull its lower mark down to −8.9 eV, and can pull its centre too, which comes out at −2.83 eV, so neither is given as a value.", "Within 1.5 eV of the Fermi level the density of states, per eV and atom and averaged over about 0.1 eV, is highest (0.93) at the lower end of that range. Within 1.5 eV of the Fermi level it is lowest (0.054) at −0.05 eV."]}, "run_times": {"this_property": ["Our DFT code, r²SCAN single point with density of states (4 atoms, 486 k-points, 3,072-point k-mesh for the density of states): 26 s on 4 vCPUs (Intel Xeon)."]}}